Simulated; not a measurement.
{"formula": "SrCu2O3", "space_group": "Cmmm", "property": "surface energy and band edges", "of": {"face": "(1 1 1)", "termination": "O, with Cu at 0.42 Å beneath it as cut"}, "method": {"name": "r²SCAN on a slab, with HSE06 for the band edges that are marked so", "program": "dft", "known_error": "Magnets with a gap are untested, and on ten faces of other crystals ionisation energies were on average 0.8 eV too low in r²SCAN and 0.4 eV off in HSE06, and up to 1.7 and 1.1 too low."}, "notes": ["Those differ slightly, which adds to the error of any difference between the runs, and can by itself fail a check.", "The slab was started in the crystal's magnetic order, and no other was tried at the face.", "The band edges are the crystal's own, and leave out the face's states in the gap.", "The moments are sizes, for each element's outermost atoms, however deep those lie. Each is within a sphere whose radius is about 0.4 of its atom's shortest bond, so a change in that bond at the face changes the value by that alone.", "The cut breaks 12.9 Sr–O (2.63 Å) and 6.4 Cu–O (1.96 Å) bonds per nm², for the two new faces together.", "The slab's atoms weren't shaken in DFT, so any distortion that orders the orbitals at the face may have been missed. In our tests with a U on six faces whose ions have a choice of orbitals, shaking lowered two surface energies, by 12 and 23%.", "The slab is bare and stoichiometric. A learned potential (PET-OMat) chose its cut and starting positions, from which r²SCAN relaxed it, with its middle held. A reconstruction may have been missed.", "The remaining notes are on the crystal's structure and ground state.", "The measured crystal that matches it was made under high pressure, and may be only metastable at normal pressure.", "r²SCAN can choose the wrong magnetic order, or give one to a crystal that really has none."], "caution": "The crystal's structure or ground state is in some doubt; see the notes after the results.", "values": {"surface_energy_J_per_m2": 0.86, "ionisation_energy_eV": 4.64, "electron_affinity_eV": 3.61, "ionisation_energy_hse06_eV": 5.24, "electron_affinity_hse06_eV": 2.29, "gap_at_face_eV": 0.72, "empty_surface_states_below_conduction_bottom_eV": 0.3, "tensile_surface_stress_averaged_over_directions_N_per_m": 0.9, "outer_atoms_move_out_from_slab_middle_A": {"O": -0.24}, "moment_within_spheres_of_topmost_atoms_μB": {"Cu": 0.38}, "their_moment_within_spheres_in_the_crystal_μB": {"Cu": 0.51}}, "structure": {"cell": {"a": 3.92, "b": 11.526, "c": 3.504}, "sites": [["Sr", "2a", 0, 0, 0], ["Cu", "4j", 0, 0.3347, 0.5], ["O", "2c", 0.5, 0, 0.5], ["O", "4j", 0, 0.1703, 0.5]], "relaxed_in": "r²SCAN", "starting_structure": "a measured one from the Crystallography Open Database", "slab": {"atoms": 48, "thickness_A": 20.4, "surface_cell": {"a": 5.26, "b": 6.09, "gamma": 76.1}}}, "ground_state": {"method": "r²SCAN", "program": "dft", "energy_above_hull_meV_per_atom": 8, "magnetic_order": "antiferromagnetic"}, "notes_on_the_results": {"notes": ["The remaining notes are on the crystal's structure and ground state.", "Without a U, the gap in r²SCAN of a compound with moments on an open d shell can be several times too narrow."]}, "run_times": {"this_property": ["The learned potential PET-OMat, first guess at the structure, which DFT may not use (12 atoms): 11 s on 4 vCPUs (AMD EPYC).", "The learned potential PET-OMat, screening and relaxations of candidate slabs, 3 runs (at most 96 atoms): from 56 s (1 face) to 6.7 min (14 faces) on 16 vCPUs (AMD EPYC), summing to 9.2 min.", "r²SCAN relaxation in a fixed cell, 8 runs (spin-polarised, cell with vacuum): from 33 s (36 atoms, 9 k-points, 6 steps) to 11 min (144 atoms, 5 k-points, 12 steps) on 16 vCPUs (AMD EPYC), summing to 21 min.", "r²SCAN single point, 11 runs (spin-polarised): from 8 s (12 atoms, 210 k-points) to 3.8 min (144 atoms, 12 k-points, cell with vacuum) on 16 vCPUs (AMD EPYC), summing to 13 min.", "r²SCAN single point, 2 runs (spin-polarised): 13 s (12 atoms, 84 k-points) and 45 s (36 atoms, 4 k-points, cell with vacuum) on 4 vCPUs (AMD EPYC).", "r²SCAN single point (144 atoms, 33 k-points, spin-polarised, cell with vacuum): 13 min on 32 vCPUs (Intel Xeon).", "r²SCAN single point with band energies, 3 runs (spin-polarised, cell with vacuum): from 94 s (60 atoms, 12 k-points, bands at 20 k-points) to 9.0 min (144 atoms, 12 k-points, bands at 14 k-points) on 16 vCPUs (AMD EPYC), summing to 12 min.", "r²SCAN single point with band energies (12 atoms, 45 k-points, bands at 1 k-point, spin-polarised): 5 s on 4 vCPUs (AMD EPYC).", "HSE06 single point with band energies (12 atoms, 45 k-points, bands at 6 k-points, spin-polarised): 33 s on 16 vCPUs (AMD EPYC).", "HSE06 single point, 2 runs (36 atoms, spin-polarised, cell with vacuum): 24 min (4 k-points) and 41 min (12 k-points) on 16 vCPUs (AMD EPYC).", "HSE06 single point (96 atoms, 4 k-points, spin-polarised, cell with vacuum): 4.5 h on 32 vCPUs (Intel Xeon).", "r²SCAN single point, 2 runs (96 atoms, spin-polarised, cell with vacuum): 5.7 min (4 k-points) and 84 min (12 k-points) on 16 vCPUs (AMD EPYC).", "r²SCAN relaxation in a fixed cell (144 atoms, 14 k-points, spin-polarised, cell with vacuum, 6 steps): 1.9 h on 32 vCPUs (AMD EPYC).", "HSE06 single point, out of memory (96 atoms, 4 k-points, spin-polarised, cell with vacuum): 58 s on 16 vCPUs (AMD EPYC).", "Together these used 269 vCPU-hours.", "These runs were for 4 cuts of its faces together."]}}